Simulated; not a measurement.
{"formula": "Cs2RbO", "space_group": "C2/m", "property": "Bader charges", "method": {"name": "r²SCAN+rVV10, with Bader's analysis of the density", "program": "our DFT code", "known_error": "In our tests on over 100 crystals, our DFT code's and VASP's mean charges of an element differed by 0.01 e in the median, and by about 0.3 e at most, in perchlorates, where our DFT code's match a calculation with all the electrons."}, "notes": ["A Bader charge is not an oxidation state: in a salt it's usually smaller, and in an alloy it also counts how the atoms share the space.", "Our own script averages the atoms' charges, and gives any maximum of the density on a bond between two like atoms of a non-metal or metalloid to those atoms.", "Electrons between the atoms, as in an electride, count as an atom's unless the density has a maximum there."], "structure": {"cell": {"a": 7.554, "b": 13.003, "c": 8.782, "beta": 113.19}, "sites": [["Cs", "8j", 0.21, 0.1947, 0.7959], ["Rb", "4i", 0.1974, 0, 0.1906], ["O", "4g", 0, 0.1671, 0]], "relaxed_in": "r²SCAN+rVV10", "starting_structure": "a calculated one from the Open Quantum Materials Database"}, "values": {"mean_charges_e": {"Cs": 0.57, "Rb": 0.33, "O": -1.46}, "mean_basin_volumes_Å3": {"Cs": 56.0, "Rb": 65.7, "O": 20.4}}, "ground_state": {"method": "r²SCAN+rVV10", "program": "our DFT code", "energy_above_hull_meV_per_atom": 6, "magnetic_order": "none"}, "notes_on_the_results": {"notes": ["The remaining notes are on the crystal's structure and ground state.", "The crystal's relaxation began in space group P-1 with 8 atoms in the primitive cell, and ended within 0.03 Å of the higher symmetry of space group C2/m."]}, "run_times": {"this_property": ["Our DFT code, r²SCAN+rVV10 single point with Bader charges (8 atoms, 245 k-points): 23 s on 16 vCPUs (Intel Xeon)."]}}